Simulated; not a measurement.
{"formula": "KNaWF6", "space_group": "P-31c", "property": "Bader charges", "method": {"name": "r²SCAN+U (U = 3 eV on W), with Bader's analysis of the density", "program": "our DFT code", "known_error": "In our tests on over 100 crystals, our DFT code's and VASP's mean charges of an element differed by 0.01 e in the median, and by about 0.3 e at most, in perchlorates, where our DFT code's match a calculation with all the electrons."}, "notes": ["A Bader charge is not an oxidation state: in a salt it's usually smaller, and in an alloy it also counts how the atoms share the space.", "Our own script averages the atoms' charges, and gives any maximum of the density on a bond between two like atoms of a non-metal or metalloid to those atoms.", "The values leave out spin–orbit coupling.", "The remaining notes are on the crystal's structure and ground state.", "The gap in r²SCAN+U may be too narrow, but a U on Mo or W can also open a gap in a crystal that is really a metal.", "The magnetic orders were compared without spin–orbit coupling, which is strong on W, and can change which is lowest.", "r²SCAN+U can choose the wrong magnetic order, or give one to a crystal that really has none."], "caution": "The crystal's structure or ground state is in some doubt; see the notes after the results.", "values": {"mean_charges_e": {"K": 0.92, "Na": 0.91, "W": 2.73, "F": -0.76}, "mean_basin_volumes_Å3": {"K": 20.7, "Na": 8.3, "W": 11.3, "F": 17.7}}, "structure": {"cell": {"a": 5.709, "c": 11.029}, "sites": [["K", "2b", 0, 0, 0], ["Na", "2c", "1/3", "2/3", 0.25], ["W", "2d", "2/3", "1/3", 0.25], ["F", "12i", 0.0428, 0.3877, 0.6474]], "relaxed_in": "r²SCAN+U (U = 3 eV on W)", "starting_structure": "a calculated one from the Alexandria database"}, "ground_state": {"method": "r²SCAN+U", "program": "our DFT code", "energy_above_hull_meV_per_atom": 24, "magnetic_order": "ferromagnetic", "kind_of_order_is_decided_in_this_method": false}, "notes_on_the_results": {"notes": ["The basins leave out 6% of the cell, where the density is under 0.001 electrons per bohr³.", "The remaining notes are on the crystal's structure and ground state.", "The lowest calculated mixture of competing phases rests on the fitted energy of W, with which that metal's compounds are usually off by 0.1 eV for each of its atoms, and seldom by over 0.3. Alloys and other metal-rich compounds of W are left out in r²SCAN+U, and one of them might lower the mixture.", "The magnetic order is undecided, since the lowest states are too close to rank with confidence."]}, "run_times": {"this_property": ["Our DFT code, r²SCAN+U single point with Bader charges (18 atoms, 150 k-points, spin-polarised): 34 s on 16 vCPUs (Intel Xeon)."]}}